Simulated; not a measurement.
{"formula": "Mg2InN", "space_group": "P6_3/mmc", "property": "plasma frequency and Fermi velocity", "method": {"name": "r²SCAN", "program": "The DFT code and BoltzTraP2 26.3.1", "known_error": "In our tests on 28 metals, its plasma frequencies missed the measured ones by 13% in the median and were mostly too high, most of all in the magnets Fe and FeSn, at 1.7 and 2.6 times the measured."}, "notes": ["BoltzTraP2 interpolated the bands from 5292 irreducible k-points. The sums over the Fermi surface are at 300 K, without spin–orbit coupling. The plasma frequency is Drude's, unscreened. All electrons are taken to have one mean free path λ, which isn't calculated. Correlations that make electrons heavier are left out."], "values": {"plasma_frequency_eV": 4.88, "rms_fermi_velocity_1e5_m_per_s": 7.75, "resistivity_times_mean_free_path_1e-16_ohm_m2": 18.7, "lowest_plasma_frequency_eV": 2.03, "highest_plasma_frequency_eV": 5.8, "resistivity_times_mean_free_path_along_best_axis_1e-16_ohm_m2": 14.1, "resistivity_times_mean_free_path_along_worst_axis_1e-16_ohm_m2": 54.9}, "structure": {"cell": {"a": 3.211, "c": 15.21}, "sites": [["Mg", "4f", "1/3", "2/3", 0.5674], ["In", "2c", "1/3", "2/3", 0.25], ["N", "2a", 0, 0, 0]], "relaxed_in": "r²SCAN", "starting_structure": "a calculated one, made by putting other elements into a structure from the Materials Project or the Crystallography Open Database and relaxing it with the learned potential PET-OMat"}, "ground_state": {"method": "r²SCAN", "program": "dft", "energy_above_hull_meV_per_atom": 52, "magnetic_order": "none"}, "notes_on_the_results": {"notes": ["The plasma frequency is 5.80 eV in the ab plane and 2.03 along c, with a root mean square of 4.88. On their own k-mesh, these sums have 0.26 states per eV and atom at the Fermi level.", "The resistivity times λ is 14.1 × 10⁻¹⁶ Ω m² in the ab plane and 54.9 along c, with a harmonic mean of 18.7."]}, "run_times": {"this_property": ["r²SCAN single point with band energies, 8 runs (8 atoms, 432 k-points): from 9 s (bands at 54 k-points) to 79 s (bands at 2,100 k-points) on 4 vCPUs, summing to 4.4 min.", "r²SCAN single point with band energies, 4 runs (8 atoms, 432 k-points): from 8 s (bands at 320 k-points) to 24 s (bands at 2,646 k-points) on 16 vCPUs (AMD EPYC), summing to 69 s.", "BoltzTraP2, band interpolation and Boltzmann transport, 5 runs (8 atoms, 4 bands): from 7 s (54 irreducible k-points) to 51 s (2,100 irreducible k-points) on 4 vCPUs (AMD EPYC), summing to 90 s.", "BoltzTraP2, band interpolation and Boltzmann transport (8 atoms, 4 bands, 5,292 irreducible k-points): 3.0 min on 32 vCPUs (AMD EPYC).", "Together these used 2.3 vCPU-hours."]}}